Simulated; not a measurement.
{"formula": "In2TeSe", "space_group": "P-6m2", "property": "Seebeck coefficient against doping and temperature", "of": {"carriers": "electrons"}, "method": {"name": "Boltzmann equation at a constant relaxation time, on r²SCAN's bands with spin–orbit coupling and without rVV10", "program": "The DFT code and BoltzTraP2 26.3.1", "known_error": "In our tests on 18 doped crystals with gaps under 1 eV in r²SCAN, it missed 76 measured coefficients by 24 μV/K in the median, and nine in ten by under 100. Our checks add no k-points between the lines that a note describes, so a value can occasionally be off by several times what they show, above all where many bands cross near an edge, as in a supercell."}, "notes": ["The undoped values hang on the gap, and the coefficient above all on the assumption that electrons and holes have the same relaxation time. At 300 K they hold only for a perfect crystal, since a real one's defects can outnumber so few carriers.", "Each mass is that of one parabolic band with as many electrons and the same conductivity or Seebeck coefficient. Those are of the electrons alone, and count the undoped crystal's own among them.", "The values without an axis are for grains of all orientations side by side.", "While one sign of carrier conducts, the coefficient depends on how the relaxation time changes with energy, and not on its length. The second set of values has scattering in proportion to the density of states, which in doped crystals missed measurements by more, nearly always falling short, and sometimes had the wrong sign.", "Doping only moves the Fermi level in the static crystal's bands, which is crude at 10²¹ per cm³. Phonon drag and polarons are left out, and whether the crystal can be so doped or so heated isn't calculated."], "caution": "Some of these results are doubtful; see the notes after them.", "values": {"net_doping_per_cm3": [1e+18, 1e+19, 1e+20, 1e+21], "seebeck_coefficient_microvolt_per_K": {"300 K": [-204, -71, -22, null], "600 K": [-263, -133, -46, null], "900 K": [-132, -174, -77, null]}, "seebeck_coefficient_with_scattering_by_density_of_states_microvolt_per_K": {"300 K": [-148, -27, 12, null], "600 K": [-221, -67, 11, null], "900 K": [-192, -103, 6, null]}, "seebeck_coefficient_by_axis_microvolt_per_K": {"a": {"300 K": [-210, -77, -32, null], "600 K": [-293, -145, -62, null], "900 K": [-226, -198, -97, null]}, "c": {"300 K": [-197, -63, 5, null], "600 K": [-229, -118, -1, null], "900 K": [-33, -140, -19, null]}}, "conductivity_over_relaxation_time_1e18_per_ohm_m_s": {"300 K": [0.25, 2.0, 9.4, null], "600 K": [0.23, 1.8, 9.1, null], "900 K": [0.51, 1.6, 8.6, null]}, "conductivity_over_relaxation_time_by_axis_1e18_per_ohm_m_s": {"a": {"300 K": [0.19, 1.6, 10, null], "600 K": [0.18, 1.5, 10, null], "900 K": [0.39, 1.4, 9.6, null]}, "c": {"300 K": [0.38, 2.6, 7.7, null], "600 K": [0.33, 2.3, 7.1, null], "900 K": [0.75, 1.9, 6.5, null]}}, "undoped_seebeck_coefficient_microvolt_per_K": {"300 K": -185, "600 K": -106, "900 K": -76}, "undoped_seebeck_coefficient_with_scattering_by_density_of_states_microvolt_per_K": {"300 K": -536, "600 K": -287, "900 K": -199}, "undoped_seebeck_coefficient_by_axis_microvolt_per_K": {"a": {"300 K": -499, "600 K": -276, "900 K": -199}, "c": {"300 K": 12, "600 K": 22, "900 K": 35}}, "undoped_conductivity_over_relaxation_time_1e18_per_ohm_m_s": {"300 K": 0.0014, "600 K": 0.093, "900 K": 0.46}, "undoped_conductivity_over_relaxation_time_by_axis_1e18_per_ohm_m_s": {"a": {"300 K": 0.00081, "600 K": 0.06, "900 K": 0.32}, "c": {"300 K": 0.0026, "600 K": 0.16, "900 K": 0.72}}, "undoped_carriers_of_each_sign_per_cm3": {"300 K": 3600000000000000.0, "600 K": 3e+17, "900 K": 1.9e+18}, "fermi_level_above_the_conduction_band_bottom_eV": {"300 K": [0.02, 0.14, 0.43, null], "600 K": [-0.04, 0.11, 0.42, null], "900 K": [-0.06, 0.07, 0.39, null]}, "conductivity_mass_in_electron_masses": {"300 K": [0.11, 0.14, 0.3, null], "600 K": [0.13, 0.16, 0.31, null], "900 K": [0.17, 0.19, 0.33, null]}, "seebeck_mass_in_electron_masses": {"300 K": [0.099, 0.11, 0.16, null], "600 K": [0.11, 0.12, 0.17, null], "900 K": [0.12, 0.13, 0.19, null]}, "highest_power_factor_over_relaxation_time_1e10_W_per_m_K2_s": {"300 K": 1.2, "600 K": 3.1, "900 K": 6.0}, "doping_at_that_power_factor_per_cm3": {"300 K": 3e+18, "600 K": 1e+19, "900 K": 2e+20}, "seebeck_coefficient_at_that_power_factor_microvolt_per_K": {"300 K": -137, "600 K": -135, "900 K": -72}, "with_a_coefficient_of_at_least_100_microvolt_per_K": {"highest_power_factor_over_relaxation_time_1e10_W_per_m_K2_s": {"900 K": 5.5}, "doping_at_that_power_factor_per_cm3": {"900 K": 3e+19}, "seebeck_coefficient_at_that_power_factor_microvolt_per_K": {"900 K": -127}}, "gap_of_these_bands_eV": 0.33}, "structure": {"cell": {"a": 4.169, "c": 17.249}, "sites": [["In", "2g", 0, 0, 0.0803], ["In", "2h", "1/3", "2/3", 0.419], ["Te", "2i", "2/3", "1/3", 0.1647], ["Se", "2g", 0, 0, 0.3504]], "relaxed_in": "r²SCAN+rVV10", "starting_structure": "a calculated one, made by putting other elements into a structure from the Materials Project or the Crystallography Open Database and relaxing it with the learned potential PET-OMat"}, "ground_state": {"method": "r²SCAN+rVV10", "program": "dft", "energy_above_hull_meV_per_atom": 19, "magnetic_order": "none"}, "notes_on_the_results": {"notes": ["The undoped crystal's own electrons and holes change the coefficient by 10 μV/K or more up to 10¹⁸ per cm³ at 600 K and up to 10¹⁹ at 900 K, and the second set's often at heavier doping and lower temperature too. Those values hang on the gap, and on giving electrons and holes the same relaxation time. r²SCAN usually makes a gap too narrow. HSE06 gives these bands a gap of 0.59 eV.", "The bands have a gap of 0.33 eV, against a gap of 0.43 eV without spin–orbit coupling.", "The sums count the calculated bands' states within 1.2 eV of the band edges, with BoltzTraP2's limit on the Fermi function's argument (fd._FD_XMAX) set to 60. For the second set, our script finds the mean squared velocity at each energy in bins of 0.005 meV, on up to eight randomly shifted k-meshes.", "BoltzTraP2 interpolated the bands from 183 k-points that symmetry leaves distinct, and misses further points near the edges by about 1 meV. The crystal's lattice planes lie up to 17.2 Å apart, so each k-point near a band edge was put on a line of 12 across the zone, at right angles to those planes. As a check, the sums were repeated with lines of half as many, and with a Fourier series that is smoother from one line to the next, each time with other random shifts. That changes the given tables of Seebeck coefficients and conductivities by 5% or less, with a coefficient's size taken as at least 86 μV/K and at most 500.", "A null Seebeck coefficient at one doping is where the Fermi level would lie over 0.5 eV beyond the gap, which wasn't calculated.", "The highest power factor is sought among the dopings of 10¹⁷ to 10²¹ per cm³ that give the coefficient the carriers' own sign, and leave the Fermi level within 0.5 eV of the gap. At 900 K it is still rising at one of those limits. At 900 K its coefficient is under 100 μV/K in size, so the carriers' own conduction of heat would leave a poor thermoelectric.", "The remaining notes are on the crystal's structure and ground state.", "In r²SCAN+rVV10, a gap as narrow as this crystal's is often half the real one, or less."]}, "run_times": {"this_property": ["r²SCAN single point, 2 runs (8 atoms): 6 s (72 k-points) and 9 s (243 k-points) on 4 vCPUs (AMD EPYC 9R45).", "r²SCAN single point with band energies, 2 runs (8 atoms, 128 k-points): 11 s (bands at 3 k-points) and 49 s (bands at 78 k-points) on 4 vCPUs (Intel Xeon).", "r²SCAN+SOC single point with band energies, 4 runs (8 atoms, 98 k-points): from 20 s (bands at 10 k-points) to 39 s (bands at 24 k-points) on 16 vCPUs (AMD EPYC), summing to 1.9 min.", "r²SCAN+SOC single point with band energies (8 atoms, 98 k-points, bands at 130 k-points): 4.4 min on 4 vCPUs (Intel Xeon).", "BoltzTraP2, band interpolation and Boltzmann transport, 3 runs (8 atoms, 14 bands): from 22 s to 48 s (both of those: 183 irreducible k-points) on 4 vCPUs (AMD EPYC), summing to 1.8 min.", "Together these used 60 vCPU-minutes."]}}